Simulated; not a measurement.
{"material": "amorphous SiO₂/largely crystalline HfO₂ with an oxide layer of 50% Ca and 50% V", "family": "dipole layers between amorphous silica and largely crystalline hafnia", "design": {"dopant": "V", "codopant": "Ca", "share": 50}, "added_cations_1e14_per_cm2": {"Ca": 3.63, "V": 3.63}, "method": "Learned potentials made this structure. NEP89 quenched the two films, and PET-MAD relaxed them, and then, with every mass set to 25 u, melted the middle of the stack at 5000 K, held it at 3200 K for 4.5 ps, cooled it to 1400 K in 9 ps and then to 100 K, and relaxed it. r²SCAN at 500 eV (PAW, Γ point, dipole correction) then relaxed it for up to 12 steps, towards 0.12 eV/Å. Atoms tagged 0 stayed where the potentials put them, and those tagged 2 moved as one body. The undoped stacks' and crystalline oxides' values were calculated beforehand in the DFT code, with the same PAW files. A threshold shift is the vacuum step of a blank, which is the same stack with a layer of HfO₂, less this stack's.", "check_against_measurements": "This method missed its check: for six elements, differences between mean shifts were 0.32 V off, where 0.25 was allowed and predicting no change gives 0.44. That supports a large change's direction, and not its size. The other quantities are unchecked. No measured shift was compared for Ca. No measured shift was compared for V.", "limits": "There is no silicon channel, gate metal or fixed charge, and the layer was put at the interface by hand. The potentials have no explicit long-range electrostatics. PET-MAD's energies favour large dipoles more than r²SCAN's do, so it probably exaggerates differences between layers. The slab's free faces can set its gap. The melt's height is fixed by an assumed volume for each oxide, which the added thickness mostly repeats.", "note": "This is one small glass. Its step scatters from glass to glass by 0.6 to 1.2 V, depending on the layer, so only the mean of many is a prediction. A state's shares are as the DFT code divides it among the atoms, and another division would give other shares.", "zero_of_the_shifts": "The blank only adds HfO₂ to HfO₂, which should shift nothing, yet its vacuum step lies 0.26 ± 0.05 V from that of the stack with no layer, for an unknown cause. So the zero of these shifts is unsure by about that much, and those from the blank were mostly more negative than the measured ones.", "threshold_shift_of_all_cells_V": {"mean": -0.454, "standard_error": 0.074, "cells": 126, "mean_from_the_stack_with_no_layer": -0.197}, "r2SCAN": {"vacuum_step_hafnia_less_silica_eV": -1.032, "slab_gap_eV": 1.738, "highest_filled_state_shares": {"O": 0.95, "Si": 0.0, "Hf": 0.05, "Ca": 0.0, "V": 0.0}, "lowest_empty_state_shares": {"O": 0.24, "Si": 0.0, "Hf": 0.02, "Ca": 0.01, "V": 0.73}, "threshold_shift_V": -0.808, "largest_force_left_eV_per_angstrom": 0.081, "dopants": {"Ca": {"effective_coordination_number": 4.74, "oxygen_bond_angstrom": 2.34, "share_of_its_oxygens_on_Si": 0.63, "share_of_its_oxygens_on_Hf": 0.53}, "V": {"effective_coordination_number": 4.24, "oxygen_bond_angstrom": 1.77, "share_of_its_oxygens_on_Si": 0.16, "share_of_its_oxygens_on_Hf": 0.79}}, "Si_O_Si_bridges": 42, "oxygens_on_one_Si": 12, "O_O_bonds": 0}, "structure_from_the_learned_potentials": {"cell_angstrom": [10.5, 10.5, 30.0], "elements": "O Si O Si O O Si Si O Si O Si O O O O Si O O O O Si Si O O O Si O O O O O Si O O O O Si O O O O Si O O Si Si Si O O O Si O O Si O O O O O O Si Si O O O O O Si Si Si Si O Hf O O Hf O O O Hf Hf O O O Hf O Hf O Hf O O Hf O O O O Hf O O O O O Hf Hf O O Hf Hf O O Hf Hf O Hf O O Hf O O O O O O O O Hf O Hf O Hf O O O O O O Hf O O O Hf Hf Hf Ca O V O V V V O Ca O O O O Ca O O O O O O O Ca", "tags": "0011100001111100010101111001100101010111011010111111001101100000000000111122222221121211112122221211111121212222222221211112222111221212111121111111111111111111111111", "positions_angstrom": [[10.264, 2.8, 5.74], [2.263, 7.018, 7.284], [5.176, 6.584, 12.569], [6.792, 9.74, 12.385], [2.952, 6.536, 11.27], [3.798, 2.827, 8.529], [10.419, 5.594, 7.779], [8.931, 3.667, 6.248], [3.517, 6.931, 6.281], [4.429, 3.414, 12.631], [3.813, 0.73, 10.102], [3.419, 2.296, 10.008], [5.97, 4.111, 12.601], [4.215, 8.7, 10.258], [2.628, 7.058, 8.864], [5.298, 7.05, 8.105], [6.586, 6.3, 8.697], [7.411, 8.302, 11.971], [7.691, 7.498, 8.762], [9.168, 6.736, 10.926], [1.378, 5.684, 7.101], [8.565, 7.215, 12.368], [4.671, 5.72, 17.026], [9.621, 2.501, 10.357], [5.906, 5.8, 15.964], [4.754, 1.205, 6.587], [3.985, 2.627, 6.924], [6.12, 10.399, 11.09], [1.17, 2.136, 15.17], [5.816, 10.239, 8.558], [1.142, 0.468, 6.37], [3.974, 7.179, 17.12], [9.658, 3.0, 8.81], [5.178, 5.072, 18.452], [2.437, 2.69, 6.376], [1.272, 4.72, 14.741], [10.167, 6.987, 8.556], [6.284, 5.584, 11.905], [4.309, 3.123, 11.04], [5.737, 9.62, 13.642], [7.506, 3.908, 5.462], [1.577, 8.627, 10.853], [4.982, 10.118, 10.002], [3.308, 9.922, 7.68], [0.474, 0.482, 11.252], [5.055, 7.336, 6.517], [0.516, 9.702, 10.269], [9.101, 7.614, 9.582], [6.376, 5.731, 10.268], [7.929, 0.132, 13.136], [9.512, 9.117, 10.029], [3.566, 6.244, 12.724], [1.452, 8.335, 6.776], [1.031, 9.946, 8.776], [2.856, 7.791, 10.285], [1.867, 2.513, 10.37], [5.306, 8.948, 6.294], [2.946, 7.168, 13.868], [4.214, 2.245, 13.64], [5.923, 6.235, 5.652], [10.247, 4.506, 8.962], [1.723, 9.815, 7.354], [6.281, 4.722, 6.223], [6.855, 5.044, 7.712], [4.933, 3.802, 6.295], [8.547, 2.899, 7.631], [9.44, 5.187, 6.558], [0.447, 2.175, 8.224], [0.943, 2.064, 6.655], [4.836, 10.209, 7.252], [0.675, 3.333, 14.147], [0.52, 2.108, 11.168], [0.772, 5.204, 20.923], [7.22, 10.311, 14.962], [0.621, 6.294, 24.475], [0.616, 8.736, 24.536], [9.37, 2.348, 24.113], [2.367, 6.343, 22.516], [4.116, 6.293, 24.473], [2.368, 1.096, 22.532], [2.367, 7.589, 24.105], [6.656, 1.793, 17.391], [6.949, 8.263, 15.43], [9.367, 9.068, 22.723], [6.564, 7.165, 18.175], [5.87, 2.348, 24.114], [3.978, 0.085, 20.924], [5.877, 0.863, 20.466], [4.735, 2.333, 17.698], [2.494, 6.318, 20.4], [5.864, 6.347, 22.515], [5.589, 9.856, 18.994], [0.62, 4.93, 22.998], [2.368, 3.814, 22.716], [7.619, 8.736, 24.538], [0.618, 3.492, 24.532], [8.016, 3.046, 16.722], [9.368, 7.592, 24.106], [7.477, 4.98, 20.827], [8.501, 5.99, 15.89], [0.38, 9.158, 16.801], [9.54, 6.058, 18.868], [3.439, 4.662, 12.988], [0.012, 7.631, 18.264], [4.118, 10.182, 23.014], [7.416, 1.577, 19.245], [9.371, 6.344, 22.519], [9.909, 2.398, 16.323], [7.619, 10.184, 23.016], [5.87, 3.818, 22.719], [7.619, 1.05, 24.491], [2.368, 2.345, 24.114], [0.618, 10.182, 23.015], [9.372, 3.814, 22.714], [7.621, 4.93, 22.995], [0.621, 1.048, 24.491], [4.116, 8.734, 24.534], [9.314, 0.964, 20.166], [4.119, 1.048, 24.49], [5.2, 2.669, 20.38], [4.093, 5.036, 20.83], [2.386, 5.051, 18.692], [2.418, 2.282, 19.836], [5.869, 9.072, 22.726], [7.622, 3.493, 24.529], [5.869, 1.1, 22.532], [5.867, 7.59, 24.105], [4.206, 7.466, 19.923], [7.425, 8.871, 19.034], [7.533, 10.346, 17.204], [4.118, 4.93, 22.997], [2.367, 9.068, 22.723], [9.27, 0.479, 15.604], [9.369, 1.094, 22.533], [1.636, 7.786, 19.349], [7.616, 6.295, 24.469], [9.558, 3.38, 14.571], [3.998, 3.513, 19.182], [9.669, 2.873, 19.987], [0.656, 3.739, 17.277], [4.117, 3.491, 24.53], [9.408, 4.764, 20.316], [3.877, 8.93, 18.284], [5.907, 6.281, 20.231], [4.589, 8.174, 14.973], [1.051, 6.492, 16.836], [2.35, 0.693, 20.36], [3.498, 4.66, 16.46], [7.387, 7.011, 16.501], [9.501, 10.092, 17.125], [1.781, 4.952, 16.994], [0.691, 0.228, 20.828], [7.474, 4.281, 14.633], [7.656, 10.352, 20.901], [7.673, 5.854, 12.741], [2.5, 10.329, 18.902], [8.651, 8.177, 17.347], [0.803, 6.917, 14.525], [9.437, 9.476, 19.132], [4.033, 9.776, 16.526], [9.586, 7.608, 13.476], [6.159, 1.348, 15.48], [0.665, 2.888, 12.584], [9.992, 1.068, 17.983], [7.153, 7.746, 20.569], [3.711, 1.463, 15.589]]}, "structure_after_r2SCAN": {"cell_angstrom": [10.5, 10.5, 30.0], "elements": "O Si O Si O O Si Si O Si O Si O O O O Si O O O O Si Si O O O Si O O O O O Si O O O O Si O O O O Si O O Si Si Si O O O Si O O Si O O O O O O Si Si O O O O O Si Si Si Si O Hf O O Hf O O O Hf Hf O O O Hf O Hf O Hf O O Hf O O O O Hf O O O O O Hf Hf O O Hf Hf O O Hf Hf O Hf O O Hf O O O O O O O O Hf O Hf O Hf O O O O O O Hf O O O Hf Hf Hf Ca O V O V V V O Ca O O O O Ca O O O O O O O Ca", "tags": "0011100001111100010101111001100101010111011010111111001101100000000000111122222221121211112122221211111121212222222221211112222111221212111121111111111111111111111111", "positions_angstrom": [[10.264, 2.8, 5.74], [2.263, 7.018, 7.284], [5.139, 6.478, 12.598], [6.784, 9.622, 12.336], [2.957, 6.468, 11.241], [3.798, 2.827, 8.529], [10.419, 5.594, 7.779], [8.931, 3.667, 6.248], [3.517, 6.931, 6.281], [4.474, 3.311, 12.613], [3.782, 0.671, 10.068], [3.424, 2.244, 9.985], [5.993, 4.038, 12.558], [4.232, 8.655, 10.271], [2.628, 7.058, 8.864], [5.298, 7.05, 8.105], [6.586, 6.3, 8.697], [7.405, 8.201, 11.859], [7.691, 7.498, 8.762], [9.197, 6.661, 10.903], [1.378, 5.684, 7.101], [8.561, 7.135, 12.329], [4.734, 5.355, 16.929], [9.628, 2.481, 10.354], [5.994, 5.424, 15.877], [4.754, 1.205, 6.587], [3.985, 2.627, 6.924], [6.091, 10.362, 11.102], [1.207, 1.875, 15.103], [5.816, 10.239, 8.558], [1.142, 0.468, 6.37], [4.089, 6.835, 17.033], [9.658, 3.0, 8.81], [5.25, 4.687, 18.342], [2.437, 2.69, 6.376], [1.301, 4.48, 14.822], [10.167, 6.987, 8.556], [6.277, 5.531, 11.896], [4.346, 3.005, 11.032], [5.761, 9.386, 13.6], [7.506, 3.908, 5.462], [1.597, 8.596, 10.857], [4.972, 10.082, 9.99], [3.308, 9.922, 7.68], [0.492, 0.446, 11.244], [5.055, 7.336, 6.517], [0.532, 9.663, 10.266], [9.102, 7.587, 9.588], [6.358, 5.718, 10.264], [7.932, -0.026, 13.105], [9.527, 9.076, 10.059], [3.525, 6.11, 12.694], [1.452, 8.335, 6.776], [1.031, 9.946, 8.776], [2.87, 7.754, 10.29], [1.876, 2.481, 10.344], [5.306, 8.948, 6.294], [2.862, 6.979, 13.856], [4.343, 2.159, 13.654], [5.923, 6.235, 5.652], [10.247, 4.506, 8.962], [1.723, 9.815, 7.354], [6.281, 4.722, 6.223], [6.855, 5.044, 7.712], [4.933, 3.802, 6.295], [8.547, 2.899, 7.631], [9.44, 5.187, 6.558], [0.447, 2.175, 8.224], [0.943, 2.064, 6.655], [4.836, 10.209, 7.252], [0.696, 3.103, 14.148], [0.534, 2.064, 11.136], [0.833, 4.798, 20.806], [7.281, 9.985, 14.921], [0.674, 5.858, 24.356], [0.669, 8.3, 24.418], [9.424, 1.912, 23.995], [2.42, 5.907, 22.398], [4.17, 5.857, 24.355], [2.421, 0.66, 22.414], [2.42, 7.153, 23.987], [6.675, 1.471, 17.335], [6.945, 7.936, 15.358], [9.42, 8.632, 22.605], [6.687, 6.755, 18.065], [5.923, 1.912, 23.996], [4.022, -0.345, 20.811], [5.912, 0.44, 20.364], [4.738, 2.008, 17.546], [2.559, 5.891, 20.26], [5.918, 5.911, 22.397], [5.641, 9.452, 18.876], [0.673, 4.494, 22.88], [2.421, 3.378, 22.598], [7.672, 8.3, 24.42], [0.671, 3.056, 24.414], [8.048, 2.695, 16.664], [9.421, 7.156, 23.988], [7.539, 4.565, 20.715], [8.584, 5.686, 15.748], [0.422, 8.776, 16.679], [9.598, 5.747, 18.794], [3.427, 4.525, 12.934], [0.079, 7.321, 18.233], [4.171, 9.746, 22.896], [7.475, 1.159, 19.149], [9.424, 5.908, 22.401], [9.945, 2.067, 16.298], [7.672, 9.748, 22.898], [5.923, 3.382, 22.601], [7.672, 0.614, 24.373], [2.422, 1.91, 23.996], [0.671, 9.746, 22.897], [9.425, 3.378, 22.596], [7.674, 4.494, 22.877], [0.674, 0.613, 24.372], [4.169, 8.298, 24.416], [9.361, 0.584, 20.07], [4.172, 0.612, 24.371], [5.259, 2.242, 20.193], [4.144, 4.606, 20.71], [2.467, 4.684, 18.553], [2.454, 1.925, 19.783], [5.922, 8.636, 22.608], [7.675, 3.057, 24.411], [5.922, 0.664, 22.414], [5.92, 7.154, 23.987], [4.291, 7.05, 19.837], [7.485, 8.484, 18.939], [7.609, 10.01, 17.112], [4.171, 4.494, 22.879], [2.42, 8.632, 22.605], [9.36, 0.131, 15.507], [9.422, 0.659, 22.415], [1.769, 7.431, 19.228], [7.669, 5.859, 24.351], [9.595, 3.119, 14.565], [4.01, 3.139, 19.065], [9.702, 2.494, 19.861], [0.643, 3.449, 17.216], [4.17, 3.055, 24.412], [9.473, 4.396, 20.198], [3.884, 8.549, 18.226], [5.977, 5.872, 20.126], [4.594, 7.907, 14.92], [1.115, 6.182, 16.8], [2.391, 0.324, 20.278], [3.551, 4.348, 16.323], [7.437, 6.665, 16.39], [9.546, 9.728, 17.01], [1.794, 4.62, 16.792], [0.738, -0.164, 20.726], [7.5, 4.0, 14.551], [7.705, 9.936, 20.783], [7.669, 5.789, 12.719], [2.528, 9.996, 18.804], [8.721, 7.845, 17.215], [0.729, 6.779, 14.571], [9.51, 9.091, 19.039], [4.021, 9.432, 16.486], [9.559, 7.553, 13.456], [6.187, 0.98, 15.45], [0.707, 2.824, 12.559], [10.061, 0.682, 17.896], [7.219, 7.343, 20.456], [3.792, 1.141, 15.502]]}, "run_times": ["melt and quench of 2 cells with the learned potential PET-MAD, 64 runs (166 atoms): 2,355 to 5,177 s each on 4 vCPUs (AMD EPYC, Intel Xeon).", "r²SCAN relaxation, 128 runs (166 atoms): 123 to 894 s each on 16 vCPUs (AMD EPYC, Intel Xeon).", "HSE06 single point, 4 runs (166 atoms): 862 to 1,132 s each on 16 vCPUs (Intel Xeon)."]}